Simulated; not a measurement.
{"formula": "RbPuGeSe4", "space_group": "P-1", "property": "relaxed structure and formation energy", "method": {"name": "r²SCAN+rVV10", "program": "dft", "known_error": "On compounds of Pa to Cm in our tests, with or without rVV10, it missed over 50 measured formation enthalpies by 0.07 to 0.08 eV per atom and 147 volumes by 2.2% on average."}, "notes": ["A learned potential took the relaxation's first steps, and DFT finished it. No distortion of lower symmetry was looked for, except any that an order of spins or orbitals brings, so the crystal may be unstable against one.", "The values with spin–orbit coupling rest on a further run, with no atom moved and the spins started along c. All the others leave it out. With Pa to Cm we haven't tested the coupling's effect on the formation energy against measurement, and it can differ much between functionals and between programs.", "The hull is built from a list of measured and predicted phases of these elements, in the same method. Most of those were relaxed by a learned potential and then loosely by DFT, which in a few left the potential's cell as it was.", "In our tests the cohesive energies of Th to Cm missed by up to 1 eV per atom.", "The density takes Pu's mass number as 244.", "A label such as Se1 counts that element's sites, in the structure's order.", "Our list of phases has no other structure of this formula, so none was compared.", "A partly filled 5f shell has several states in r²SCAN, and a calculation can end in one that is up to 0.1 eV per atom above the lowest, with another gap and another ranking of the magnetic orders. An order of the 5f electrons can distort a crystal far more here than it really does: in our tests it strained a cubic one by 3.5%.", "The moments on plutonium are the spins alone, without the orbital moment, which opposes the spin and is usually as large or larger. The real moments on plutonium, and their order, may be quite different, or they may vanish. With five 5f electrons plutonium's real moment is about 1 μB at most, and with six it is zero, so a larger spin here doesn't mean a larger real moment.", "Plutonium has no stable isotope, so this crystal is radioactive.", "With spin–orbit coupling a gap in r²SCAN+rVV10 is usually too narrow, so it needn't be nearer the real one than the gap without.", "r²SCAN+rVV10 can choose the wrong magnetic order, or give one to a crystal that really has none."], "caution": "Some of these results are doubtful; see the notes after them.", "values": {"formation_energy_eV_per_atom": -1.224, "energy_above_hull_meV_per_atom": 0, "cohesive_energy_eV_per_atom": 4.0, "band_gap_eV": 0.75, "gap_is_direct": true, "least_direct_gap_eV": 0.75, "density_g_per_cm3": 5.73, "volume_Å3_per_atom": 29.74, "magnetic_order": "ferromagnetic", "kind_of_order_is_decided_in_this_method": false, "net_moment_μB_per_formula_unit": 5.0, "formation_energy_with_spin_orbit_eV_per_atom": -1.207, "band_gap_with_spin_orbit_eV": 0.61, "dimensions_of_bonding": 3, "is_polar": false, "nearest_neighbours_Å": {"Ge–Se": 2.33, "Pu–Se": 2.95, "Rb–Se": 3.36}, "neighbours": {"Rb": "8 Se at 3.36 to 3.73 Å [1 more Se at 4.39 Å]", "Pu": "7 Se at 2.95 to 3.15 Å", "Ge": "4 Se (1 at 2.33, 1 at 2.35 and 2 at 2.36 Å) [GeSe₄ tetrahedron, angles 101 to 115°]", "Se1 and Se2": "1 Ge at 2.35 to 2.36 Å, 2 Pu at 3.01 to 3.08 Å and 2 Rb at 3.54 to 3.63 Å", "Se3": "1 Ge at 2.33 Å, 1 Pu at 2.96 Å and 3 Rb (1 at 3.49, 1 at 3.72 and 1 at 3.73 Å)", "Se4": "1 Ge at 2.36 Å, 2 Pu at 2.95 and 3.15 Å and 1 Rb at 3.36 Å"}, "shortest_distances_of_other_pairs_Å": {"Pu–Ge": 3.58, "Rb–Ge": 3.93}, "lowest_mixture_of_other_formulas": [{"formula": "Rb2Ge2Se5", "space_group": "C2/c", "share_of_atoms": 0.643, "formation_energy_eV_per_atom": -0.811, "structure_is_from": "the Materials Project"}, {"formula": "Pu2Se3", "space_group": "Pnma", "share_of_atoms": 0.357, "formation_energy_eV_per_atom": -1.929, "structure_is_from": "the Materials Project"}], "energy_above_that_mixture_meV_per_atom": -14}, "structure": {"cell": {"a": 6.836, "b": 7.003, "c": 9.225, "alpha": 89.23, "beta": 71.4, "gamma": 84.14}, "sites": [["Rb", "2i", 0.2502, 0.2467, 0.4419], ["Pu", "2i", 0.2363, 0.2067, 0.9473], ["Ge", "2i", 0.2181, 0.7485, 0.177], ["Se", "2i", 0.004, 0.5004, 0.2024], ["Se", "2i", 0.0283, 0.9793, 0.7729], ["Se", "2i", 0.423, 0.7304, 0.3366], ["Se", "2i", 0.4259, 0.7742, 0.9198]], "relaxed_in": "r²SCAN+rVV10", "before_relaxation": {"source": "a calculated one from the Alexandria database", "space_group": "P2_1/m", "cell": {"a": 6.853, "b": 7.013, "c": 9.546, "beta": 108.12}, "sites": [["Rb", "2e", 0.2504, 0.25, 0.0593], ["Pu", "2e", 0.2308, 0.25, 0.5525], ["Ge", "2e", 0.7795, 0.25, 0.6705], ["Se", "2e", 0.5681, 0.25, 0.4212], ["Se", "2e", 0.5798, 0.25, 0.8323], ["Se", "4f", 0.0136, 0.5114, 0.707]]}}, "notes_on_the_results": {"notes": ["The crystal's relaxation began in space group P2_1/m with 14 atoms in the primitive cell, and didn't keep that symmetry.", "Through its 7 Se, Pu shares edges with 3 Pu and 3 Ge, and a corner with 1 Ge. Through its 4 Se, Ge shares edges with 3 Pu, and a corner with 1 Pu. That count leaves out Rb.", "The formation energy is relative to bcc Rb, distorted δ-Pu (not its usual form, antiferromagnetic in r²SCAN+rVV10, unlike the real metal), diamond Ge and trigonal Se.", "The magnetic order is undecided, since an order that lay near or below parallel spins in rougher runs has no final run on this structure.", "The band gap is direct, at Γ. Both edges of the gap belong to the majority spin. r²SCAN puts the filled 5f levels of plutonium too high and the empty ones too low, so the real gap may be much wider than r²SCAN's."]}, "run_times": {"relaxation_and_ground_state": ["The learned potential PET-OMat, first guess at the structure, which DFT may not use (14 atoms): 10 s on 4 vCPUs (AMD EPYC).", "r²SCAN+rVV10 single point (14 atoms, 24 k-points, spin-polarised): 2.3 min on 4 vCPUs (Intel Xeon).", "r²SCAN+rVV10 single point, 23 runs (spin-polarised): from 13 s (14 atoms, 36 k-points, light settings) to 15 min (28 atoms, 48 k-points) on 16 vCPUs, summing to 63 min.", "r²SCAN+rVV10 relaxation (14 atoms, 54 k-points, spin-polarised, 7 steps): 8.5 min on 16 vCPUs (Intel Xeon).", "r²SCAN+rVV10 relaxation (28 atoms, 36 k-points, spin-polarised, 12 steps): 96 min on 32 vCPUs (Intel Xeon).", "r²SCAN+rVV10 relaxation, with its SCF unconverged (28 atoms, 36 k-points, spin-polarised): 7.2 min on 16 vCPUs (AMD EPYC).", "r²SCAN+rVV10 single point with band energies, 3 runs (14 atoms, spin-polarised): from 2.2 min (32 k-points, bands at 16 k-points) to 7.4 min (112 k-points, bands at 189 k-points) on 16 vCPUs (Intel Xeon), summing to 15 min.", "r²SCAN+rVV10+SOC single point with band energies, 2 runs (14 atoms, 32 k-points): 7.5 min (bands at 16 k-points) and 45 min (with a search for the band edges over many further k-points) on 16 vCPUs (Intel Xeon).", "Together these used 90 vCPU-hours."]}}